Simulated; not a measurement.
{"formula": "BiCdO2At", "space_group": "P2_1/m", "property": "refractive index and optical absorption", "method": {"name": "r²SCAN+rVV10 by independent particles, moved to HSE06's gap, without excitons, local fields, phonons or spin–orbit coupling", "program": "dft", "known_error": "In our tests on 54 crystals with direct gaps over 1.2 eV, it missed the refractive index measured below the gap by 3% on average, while Abbe numbers were about a quarter too high, and absorption near the edge was often only half the measured."}, "notes": ["If p, d or f levels of Bi and At form a band edge, spin–orbit coupling mixes them, which can brighten a weak or forbidden transition, though not one that parity forbids, and can shrink the spread between polarisations.", "The onsets share the error of HSE06's gap. In our tests on 56 compounds of Tl, Pb or Bi, HSE06 without spin–orbit coupling missed the measured gap by 0.5 eV on average, and was usually too wide.", "Coordinates of k are in the reciprocal axes of the conventional cell.", "The remaining notes are on the crystal's structure and ground state.", "Nearly all the compounds of At from which the hull is built are copies of like elements' compounds, so a missing competing phase is likelier than usual.", "Spin–orbit coupling, left out unless a result names it, is strong in At. In our r²SCAN tests it raised four astatides' formation energies by 0.2 eV per At atom, lowered KAtF₄'s by as much, and narrowed the astatides' gaps by up to 0.9 eV.", "The gap of an oxide of Zn, Cd, In or tetravalent Sn in r²SCAN+rVV10 is often half the real one.", "With spin–orbit coupling a gap in r²SCAN+rVV10 is usually too narrow, so it needn't be nearer the real one than the gap without."], "caution": "Some of these results are doubtful; see the notes after them.", "values": {"refractive_index_at_long_wavelengths": 2.42, "electronic_permittivity": 5.84, "refractive_index_at_589_nm": 2.58, "refractive_index_at_589_nm_by_polarisation": {"along b": 2.49, "at 44° from c": 2.57, "at 36° from a": 2.68}, "birefringence_at_long_wavelengths": 0.164, "birefringence_at_589_nm": 0.193, "abbe_number": null, "onset_of_direct_absorption_at_1_per_μm_eV": 2.86, "onset_above_band_gap_eV": 0.4, "onset_of_direct_absorption_at_10_per_μm_eV": 3.74, "direct_absorption_at_589_nm_per_μm": 0, "efficiency_of_an_ideal_solar_cell_0.5_μm_thick_by_direct_absorption_percent": 6.5}, "structure": {"cell": {"a": 7, "b": 4.24, "c": 7.7, "beta": 98.14}, "sites": [["Bi", "2e", 0.1625, 0.25, 0.3979], ["Cd", "2e", 0.1278, 0.25, 0.893], ["O", "2e", -0.0083, 0.25, 0.1428], ["O", "2e", 0.9618, 0.25, 0.5978], ["At", "2e", 0.5131, 0.25, 0.7822]], "relaxed_in": "r²SCAN+rVV10", "starting_structure": "a guess, made by putting other elements into another crystal's structure, with its cell estimated from like compounds, by learned potentials and a fit to DFT's volumes"}, "ground_state": {"method": "r²SCAN+rVV10", "program": "dft", "energy_above_hull_meV_per_atom": 7, "magnetic_order": "none"}, "notes_on_the_results": {"notes": ["Every transition is moved up by 0.49 eV, which makes the least direct gap 2.66 eV, as in HSE06. The band gap in HSE06 is 2.46 eV, and without phonons nothing is absorbed between the two.", "The transition across r²SCAN+rVV10's least direct gap, at the zone-boundary point k = (0, 0, 0.5), is weak: its Kane energy 2|p|²/m is 0.36 eV, as a mean over polarisations. The first transition at that point whose mean Kane energy is 1 eV or more lies 0.27 eV higher.", "Some polarisation reaches 1 per μm at 2.69 eV, and at 2.99 eV all of them do, a spread of 0.30 eV. The first polarisation lies along b and the last at 18° from a, 90° apart.", "Up to 10 eV, the mean ε₂, smoothed by 0.1 eV, has peaks of 9.3 at 5.4 eV and 5.0 at 7.7 eV.", "The mean index rises by 0.1602 from 656 to 486 nm, for an Abbe number of 9.9, which doesn't count, since the crystal absorbs at or near those wavelengths.", "Sunlight (AM1.5G) offers 6.7 mA/cm² above the band gap of 2.46 eV, of which a film 500 nm thick on a mirror, with no reflection at its front, absorbs 3.3 by direct transitions. With only the radiative loss of a perfect absorber with that gap, a film's efficiency would be 6.5%.", "Spin–orbit coupling, which is left out, narrows the least direct gap by 0.82 eV, and may move the onsets by as much. The absorption at 589 nm could then be much stronger. A solar cell's efficiency could be far from this one."]}, "run_times": {"this_property": ["HSE06 single point with band energies (10 atoms, 50 k-points, bands at 7 k-points): 25 s on 16 vCPUs (Intel Xeon).", "r²SCAN+rVV10 single point with independent-particle optics, 2 runs (10 atoms, 80 k-points): 36 s (1 k-point for the optics, 18 empty bands) and 7.4 min (43 empty bands, k·p interpolation between the k-points) on 4 vCPUs (Intel Xeon).", "Together these used 39 vCPU-minutes."]}}